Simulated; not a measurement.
{"formula": "La2RhIr4B4", "space_group": "Fmmm", "property": "Mössbauer parameters", "of": {"nucleus": "193Ir"}, "method": {"name": "r²SCAN", "program": "dft", "known_error": "These runs use's own PAW data, which differ from the ground state's."}, "notes": ["Spin–orbit coupling is left out, which can move the gradients at and beside Ir. In our tests it moved some heavy elements' by next to nothing, and Bi's in Bi₂Se₃ by over half."], "values": {"sites": {"Ir1": {"isomer_shift_mm_per_s": -0.17, "quadrupole_splitting_mm_per_s": 2.68, "Vzz_1e21_V_per_m2": 17.3, "asymmetry": 0.22, "Vzz_axis": "along b"}, "Ir2": {"isomer_shift_mm_per_s": 0.81, "quadrupole_splitting_mm_per_s": 2.87, "Vzz_1e21_V_per_m2": 18.5, "asymmetry": 0.18, "Vzz_axis": "along b"}}, "mean_isomer_shift_mm_per_s": 0.32}, "structure": {"cell": {"a": 5.555, "b": 10.099, "c": 11.346}, "sites": [["La", "8i", 0, 0, 0.3588], ["Rh", "4a", 0, 0, 0], ["Ir", "8e", 0.25, 0.25, 0], ["Ir", "8f", 0.25, 0.25, 0.25], ["B", "16m", 0, 0.1621, 0.1299]], "relaxed_in": "r²SCAN", "starting_structure": "a calculated one from the Open Quantum Materials Database"}, "ground_state": {"method": "r²SCAN", "program": "dft", "energy_above_hull_meV_per_atom": 18, "magnetic_order": "none"}, "notes_on_the_results": {"notes": ["The parameters are for atoms at rest. Velocities are for the γ ray of 73 keV. The splitting has the sign of eQVzz, for the ground level's tabulated quadrupole moment Q of +751 mb (Stone, IAEA, INDC(NDS)-0833, 2021). A site's number counts its element's sites in the structure's order.", "By Löwdin's projections in the DFT code, Ir1's d orbitals hold 7.84 electrons, and dxy + dx²−y² − (dxz + dyz)/2 − dz² is −0.19, with z along the axis of Vzz; Ir2's d orbitals hold 7.80 electrons, and dxy + dx²−y² − (dxz + dyz)/2 − dz² is −0.34, with z along the axis of Vzz. These counts move charge from anions to cations, so they compare only between sites with like neighbours, and to about 0.03 electron. A positive imbalance makes Vzz more positive, but uneven p orbitals, which aren't counted, often outweigh it.", "The isomer shift is against Ir metal, from the density at the nucleus by a straight line that is fitted to the measured shifts of 7 sites. So few sites make the known error itself unsure, and five of them are complex ions, which we calculated in salts of our own choice."]}, "run_times": {"this_property": ["r²SCAN single point with electric field gradients (11 atoms, 1,372 k-points): 27 s on 4 vCPUs (AMD EPYC).", "r²SCAN single point with electric field gradients on a coarser k-mesh as a check (11 atoms, 640 k-points): 37 s on 4 vCPUs (Intel Xeon).", "r²SCAN single point (11 atoms, 640 k-points): 10 s on 16 vCPUs (AMD EPYC).", "Together these used 6.9 vCPU-minutes."]}}